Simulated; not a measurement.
{"material": "P6₃/m Si₃N₄(11-20) on Pm-3m RuAl(110), which rearranged", "what": "A dielectric film's permittivity, and the inverse capacitance of its ideal interface, calculated in r²SCAN+rVV10", "check_against_measurements": "The interface capacitance from this method failed its check against measurements, so it is only an ideal, abrupt interface's and shouldn't be taken for a real device's. On six measured capacitors it did worse than guessing, being about 60 m²/F too low for two of amorphous Al₂O₃, for which sapphire stood in, and from 7 too low to 9 too high for the others. The permittivities were far better than guessing, but also missed the bars that were set beforehand: the static one through a few crystals with soft modes, and the electronic one narrowly.", "cell": {"method": "Both lattices are from r²SCAN+rVV10 in VASP, and the electrode is strained to fit the film. This is the pair's smallest fit, whose faces needn't be those that would grow. The learned potential PET-MAD, with D3's dispersion, relaxed 32 placings and chose the endings and how the two lie. r²SCAN+rVV10 in our DFT code then relaxed the stack to 0.01 eV/Å, within any symmetry that it nearly had, and with the electrode's last 3 Å held where that potential left it. The DFT runs have no spin. It wasn't searched for unstable modes, and nothing tests whether the two would react.", "film": {"bulk_lattice_lengths_A": [7.597, 7.597, 2.903], "atoms": 84, "thickness_between_outer_atoms_A": 23.6, "plane_at_the_interface_before_relaxing": "1 N"}, "electrode": {"bulk_lattice_lengths_A": [2.979, 2.979, 2.979], "atoms": 30, "thickness_between_outer_atoms_A": 9.4, "plane_at_the_interface_before_relaxing": "3 Ru and 3 Al", "strain_in_the_plane": "+4.1% and −2.5%"}, "shortest_distance_across": "1.86 Å, from the electrode's Al to the film's N"}, "warnings": ["Some of these results are doubtful; see the notes after them."], "with_frozen_ions": {"method": "r²SCAN+rVV10, with electrons and then holes drawn in by a charged sheet over the film. The ions are frozen.", "program": "our DFT code", "no_value": "The gate changed the filling of the film's own levels by more than our limit, which is 2% of the added carriers, with both electrons and holes. That says nothing of a real stack's leakage, since this functional's gaps are too narrow and the levels may belong to the film's cut faces."}, "bulk_crystal": {"method": "The dielectric response of the film's bulk crystal in r²SCAN+rVV10, along the film's normal, at 0 K and in a fixed cell", "program": "our DFT code", "known_error": "Against measurements, the electronic value was 5% too high on average (41 crystals). The static one was a median of 5% off (43), but up to 60% too high where a mode is soft, and over three times too high in rutile.", "pressure_at_this_lattice_GPa": 0.1, "static_permittivity": 7.77, "electronic_permittivity": 4.01}, "structure": {"about": "As relaxed above. The first 84 atoms are the film's.", "cell_in_the_plane_A": [[2.903, 0.0], [0.0, 13.159]], "symbols": "N Si N Si N Si N N Si N N Si N Si Si N Si N N Si N N Si N N Si N Si Si N Si N N Si N N Si N N Si N Si Si N Si N N Si N N Si N N Si N Si Si N Si N N Si N N Si N N Si N Si Si N Si N N Si N N Si N Si N Si N Ru Al Ru Al Ru Al Ru Al Ru Al Ru Al Ru Al Ru Al Ru Al Ru Al Ru Al Ru Al Ru Al Ru Al Ru Al", "positions_A": "2.18 2.09 39.16; 0.73 1.70 38.57; 0.73 12.96 38.22; 2.18 12.24 37.77; 0.73 8.78 37.78; 2.18 9.13 37.11; 2.18 10.96 36.73; 0.73 2.11 36.73; 0.73 3.52 35.87; 2.18 4.40 35.66; 2.18 8.63 35.34; 0.73 1.02 35.45; 2.18 0.10 35.31; 2.18 11.48 35.12; 0.73 8.19 34.56; 0.73 6.44 34.35; 2.18 5.54 34.30; 0.73 11.16 34.25; 0.73 2.36 34.17; 2.18 2.75 33.20; 2.18 4.44 32.95; 0.73 8.77 32.91; 0.73 10.46 32.67; 2.18 10.97 31.88; 2.18 1.92 31.70; 0.73 7.75 31.54; 2.18 6.79 31.50; 2.18 5.08 31.34; 0.73 1.50 30.79; 0.73 12.96 30.56; 2.18 12.00 30.50; 0.73 4.58 30.55; 0.73 8.75 30.13; 2.18 9.26 29.33; 2.18 10.97 29.12; 0.73 2.19 29.21; 0.73 3.90 28.96; 2.18 4.40 28.17; 2.18 8.58 27.74; 0.73 1.15 27.80; 2.18 0.21 27.78; 2.18 11.65 27.53; 0.73 8.11 26.91; 0.73 6.38 26.80; 2.18 5.43 26.77; 0.73 11.21 26.69; 0.73 2.18 26.42; 2.18 2.67 25.59; 2.18 4.38 25.41; 0.73 8.78 25.32; 0.73 10.49 25.10; 2.18 10.98 24.30; 2.18 1.96 24.01; 0.73 7.73 23.94; 2.18 6.78 23.95; 2.18 5.05 23.82; 0.73 1.52 23.15; 0.73 12.96 22.97; 2.18 12.02 22.90; 0.73 4.57 23.03; 0.73 8.74 22.53; 2.18 9.27 21.72; 2.18 10.98 21.52; 0.73 2.20 21.56; 0.73 3.92 21.43; 2.18 4.48 20.69; 2.18 8.64 20.11; 0.73 1.16 20.15; 2.18 0.21 20.19; 2.18 11.67 19.92; 0.73 8.18 19.29; 0.73 6.44 19.24; 2.18 5.48 19.30; 0.73 11.24 19.07; 0.73 2.04 18.67; 2.18 2.60 17.83; 2.18 4.36 18.02; 0.73 8.85 17.68; 0.73 10.61 17.43; 2.18 11.08 16.63; 0.73 7.74 16.37; 2.18 6.69 16.49; 2.18 4.94 16.46; 0.73 4.48 15.58; 2.18 7.50 6.00; 0.73 5.31 6.00; 2.18 5.31 8.09; 0.73 7.50 8.07; 2.18 7.52 10.15; 0.73 5.30 10.08; 2.18 5.28 12.11; 0.73 7.57 12.22; 2.18 7.58 14.42; 0.73 5.47 13.99; 2.18 3.12 6.00; 0.73 0.92 6.00; 2.18 0.92 8.09; 0.73 3.12 8.07; 2.18 3.08 10.19; 0.73 0.91 10.23; 2.18 0.89 12.40; 0.73 3.05 12.32; 2.18 2.57 15.43; 0.73 0.68 14.52; 2.18 11.89 6.00; 0.73 9.70 6.00; 2.18 9.70 8.09; 0.73 11.89 8.07; 2.18 11.90 10.22; 0.73 9.72 10.16; 2.18 9.72 12.25; 0.73 11.89 12.41; 2.18 11.71 14.66; 0.73 9.66 14.25"}, "notes_on_the_results": {"warnings": ["The electrode's bonds have changed by 0.18 Å rms since it was joined, so it may no longer have the named structure.", "At the interface, 1 Ru of the electrode's atoms lost at least half of their bonds within it."]}, "run_times": ["structure search with the learned potential PET-MAD and D3 (114 atoms): 518 s on 16 vCPUs (AMD EPYC).", "r²SCAN+rVV10 relaxation of the stack in our DFT code (114 atoms): 433 s on 16 vCPUs (AMD EPYC).", "r²SCAN+rVV10 gating of the stack with frozen ions in our DFT code, 2 runs (114 atoms): 435 to 522 s each on 16 vCPUs (AMD EPYC).", "r²SCAN+rVV10 dielectric response of the bulk crystal in our DFT code (14 atoms): 41 s on 16 vCPUs (AMD EPYC)."]}